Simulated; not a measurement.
{"formula": "MgCdO2", "space_group": "R3m", "property": "point defect", "of": {"defect": "F on O's site", "site": ["O", "3a", 0, 0, 0.8858]}, "method": {"name": "HSE06 supercell at one k-point, with the atoms held where r²SCAN left them after a search in PBEsol, and corrected for its size", "program": "VASP 6.6.1, with our DFT code for the band gap and the permittivities, and pydefect 0.10.1 for the correction"}, "notes": ["Charges from +1 to −1 were calculated, in a supercell of 64 atoms whose images lie 9.6 Å apart. There, at one mean-value k-point, away from Γ, VASP relaxed eleven defect structures with PBEsol, and then, with r²SCAN, the best at each charge that the defect held. A relaxation stops, often at its first step in the second functional, once it is predicted to gain under 4 meV more in the first or 8 meV in the second, and that gain is counted. One that runs out of steps may have up to 50 meV left. The size correction (after Kumagai and Oba) uses a static permittivity of 7.1 to 8.0 by axis. Of two sites it is on the one that is lowest at a charge of +1, by 0.38 eV in PBEsol. Its other charges were started only there, and on another site its levels may differ.", "Only the nearest neighbours are listed, so longer bonds may be left out.", "A shallow level's depth isn't the hybrid's own, since the model takes its mass and permittivity from the study in r²SCAN.", "The remaining notes are on the crystal's structure and ground state.", "The gap of an oxide of Zn, Cd, In or tetravalent Sn in r²SCAN is often half the real one."], "caution": "Some of these results are doubtful; see the notes after them.", "structure": {"cell": {"a": 3.37, "c": 17.02}, "sites": [["Mg", "3a", 0, 0, 0], ["Cd", "3a", 0, 0, 0.4965], ["O", "3a", 0, 0, 0.3676], ["O", "3a", 0, 0, 0.8858]], "relaxed_in": "r²SCAN", "starting_structure": "a calculated one from the Alexandria database"}, "values": {"host_band_gap_eV": 2.17, "stable_charges": [1, 0], "transition_levels": [{"charges": "+1/0", "above_valence_band_eV": 2.11, "below_conduction_band_eV": 0.06, "kind": "shallow donor"}]}, "ground_state": {"method": "r²SCAN", "program": "our DFT code", "energy_above_hull_meV_per_atom": 153, "magnetic_order": "none"}, "notes_on_the_results": {"notes": ["VASP then ran HSE06 on two of the defect's structures and on the perfect cell, with the atoms held. Those are the states that were stable in r²SCAN or might become so, and the hybrid hasn't tested any other charge. The valence-band top is the perfect cell's highest level, moved by r²SCAN's step from its k-point to the true top, and the gap of 2.2 eV is HSE06's by our DFT code.", "As the Fermi level rises through the gap, the defect's charge goes from +1 to 0. (+1/0) is shallow: no deeper state of its electron was found, and a hydrogen-like model with a calculated band mass of 0.26 free-electron masses binds it by roughly 0.059 eV. No negative state was found to be stable in the gap.", "Counting from the valence-band top, the study from r²SCAN's energies, in the same gap, has (+1/0) shallow, about 0.059 eV from the conduction-band bottom by a hydrogen-like model.", "At a charge of +1, it has 1 Mg at 1.96 Å and 3 Cd at 2.36 Å, where O had 1 Mg at 1.94 Å and 3 Cd at 2.17 Å.", "In HSE06 some of the charge is in a band at a charge of 0, so that state is left out.", "At a charge of −1 the extra electrons spread widely from each of the search's usual starting structures that settled in PBEsol, whose conduction band lies too low. So four distorted starting structures were relaxed again at a k-point where that band lies 1.06 eV higher. None gave a settled structure with those electrons localised in the gap. A DX centre isn't ruled out.", "These further numbers aren't settled. A state at a charge of 0 isn't counted, since some of the charge is in a band. If it is counted, then by HSE06's own states, at +1 and 0, (+1/0) lies 0.28 eV inside the conduction band. The energy of so spread an electron depends on the cell. At its one k-point, the perfect crystal's lowest empty level lies 0.74 eV above the conduction-band bottom, and the electron gains up to 0.15 eV by exchange with itself.", "The remaining notes are on the crystal's structure and ground state.", "Another structure of this formula, one from OQMD in space group R-3m, lies 95 meV per atom below the crystal."], "on_the_method": {"known_error": "Twenty donors' levels were 0.13 eV from measured ones on average, but the eight deeper than 0.1 eV were 0.3 off and the worst 1.2."}}, "run_times": {"this_property": ["Our DFT code, r²SCAN single point (4 atoms, 196 k-points): 5 s on 4 vCPUs (Intel Xeon).", "Our DFT code, HSE06 single point (4 atoms, 256 k-points): 11 s on 16 vCPUs (Intel Xeon).", "Our DFT code, r²SCAN single point with band energies (4 atoms, 432 k-points, bands at 4 k-points): 5 s on 4 vCPUs (Intel Xeon).", "Our DFT code, r²SCAN DFPT Γ-point phonons, permittivity and Born charges with their ground state (4 atoms, 500 k-points, further k-points of its own for the field's response): 18 s on 16 vCPUs (Intel Xeon).", "pydefect, finite-size charge corrections, 11 runs: 2 to 4 s each on 4 vCPUs, summing to 34 s.", "Its runs, timed or not, include those on the perfect crystal, and the semilocal search for the defect's structures."]}}